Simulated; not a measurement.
{"formula": "Nb2V3W2", "space_group": "C2/m", "property": "relaxed structure and formation energy", "method": {"name": "r²SCAN", "program": "dft", "known_error": "On alloys and other crystals with few anions or none in our tests, it missed measured formation enthalpies by 0.05 eV per atom and volumes by 1.5% on average. Its competing phases and elements may have used any of our builds. Put on one zero, their energies agreed within 0.13 meV per atom in nine of ten, but about one magnetic run in fifty ended in another state."}, "notes": ["A learned potential took the relaxation's first steps, and DFT finished it. No distortion of lower symmetry was looked for, except any that an order of spins or orbitals brings, so the crystal may be unstable against one.", "The values with spin–orbit coupling rest on a further run, with no atom moved. All the others leave it out.", "The hull is built from a list of measured and predicted phases of these elements, in the same method. Most of those were relaxed by a learned potential and then loosely by DFT, which in a few left the potential's cell as it was.", "In our tests the cohesive energies of 22 transition metals missed by 0.4 eV per atom on average, and a compound carries its elements' errors in proportion.", "The states at the Fermi level are averaged over about 0.1 eV.", "A label such as V1 counts that element's sites, in the structure's order.", "The formation energy is relative to bcc Nb, bcc V and bcc W.", "Our list of phases has no other structure of this formula, so none was compared."], "values": {"formation_energy_eV_per_atom": -0.001, "energy_above_hull_meV_per_atom": 87, "cohesive_energy_eV_per_atom": 6.12, "band_gap_eV": 0.0, "states_at_fermi_level_per_eV_per_atom": 1.1, "unenhanced_sommerfeld_coefficient_mJ_per_K2_per_mol_of_atoms": 2.58, "density_g_per_cm3": 10.9, "volume_Å3_per_atom": 15.37, "magnetic_order": "none", "formation_energy_with_spin_orbit_eV_per_atom": 0.006, "band_gap_with_spin_orbit_eV": 0.0, "states_at_fermi_level_with_spin_orbit_per_eV_per_atom": 1.11, "dimensions_of_bonding": 3, "is_polar": false, "nearest_neighbours_Å": {"V–W": 2.63, "V–V": 2.64, "Nb–Nb": 2.71}, "neighbours": {"Nb": "6 Nb (2 at 2.71, 2 at 2.75 and 2 at 3.18 Å), 6 V at 2.72 to 3.30 Å and 2 W at 2.77 and 3.16 Å", "V1": "6 V (2 at 2.64, 2 at 2.75 and 2 at 3.05 Å) and 8 W (4 at 2.65 and 4 at 3.09 Å)", "V2": "4 W (2 at 2.63 and 2 at 3.10 Å), 4 V (1 at 2.64, 2 at 2.75 and 1 at 3.05 Å) and 6 Nb at 2.72 to 3.30 Å", "W": "8 V (4 at 2.63 to 2.65 and 4 at 3.09 to 3.10 Å), 4 W (1 at 2.65, 2 at 2.75 and 1 at 3.08 Å) and 2 Nb at 2.77 and 3.16 Å"}, "lowest_mixture_of_other_formulas": [{"formula": "Nb2V3W", "space_group": "R-3m", "share_of_atoms": 0.735, "formation_energy_eV_per_atom": -0.089, "structure_is_from": "Alexandria"}, {"formula": "VW2", "space_group": "I4/mmm", "share_of_atoms": 0.184, "formation_energy_eV_per_atom": -0.096, "structure_is_from": "OQMD"}, {"formula": "NbW", "space_group": "Fd-3m", "share_of_atoms": 0.082, "formation_energy_eV_per_atom": -0.058, "structure_is_from": "OQMD"}], "energy_above_that_mixture_meV_per_atom": 87}, "structure": {"cell": {"a": 18.229, "b": 4.315, "c": 2.747, "beta": 94.99}, "sites": [["Nb", "4i", 0.2885, 0, 0.8641], ["V", "2a", 0, 0, 0], ["V", "4i", 0.1356, 0, 0.424], ["W", "4i", 0.4316, 0, 0.2921]], "relaxed_in": "r²SCAN", "before_relaxation": {"source": "a calculated one from the Alexandria database", "space_group": "C2/m", "cell": {"a": 18.362, "b": 4.348, "c": 2.76, "beta": 95.23}, "sites": [["Nb", "4i", 0.2887, 0, 0.859], ["V", "2a", 0, 0, 0], ["V", "4i", 0.1356, 0, 0.4268], ["W", "4i", 0.4315, 0, 0.2907]]}}, "notes_on_the_results": {"notes": ["No lower state came from starting with parallel or opposed spins."]}, "run_times": {"relaxation_and_ground_state": ["The learned potential PET-OMat, first guess at the structure, which DFT may not use (7 atoms): 8 s on 4 vCPUs (AMD EPYC).", "r²SCAN single point, 16 runs (7 atoms): from 14 s (288 k-points, light settings) to 56 s (288 k-points, spin-polarised, light settings) on 4 vCPUs (Intel Xeon), summing to 9.2 min.", "r²SCAN single point, 14 runs: from 8 s (14 atoms, 160 k-points, spin-polarised, light settings) to 2.4 min (14 atoms, 480 k-points, spin-polarised) on 16 vCPUs, summing to 6.3 min.", "r²SCAN relaxation, 4 runs: from 10 s (7 atoms, 336 k-points, 5 steps) to 6.0 min (14 atoms, 480 k-points, spin-polarised, 6 steps) on 16 vCPUs, summing to 6.7 min.", "r²SCAN single point with band energies (7 atoms, 405 k-points, bands at 538 k-points): 21 s on 16 vCPUs (Intel Xeon).", "r²SCAN single point with density of states (7 atoms, 180 k-points, 1,440-point k-mesh for the density of states): 7 s on 16 vCPUs (AMD EPYC).", "r²SCAN+SOC single point with density of states (7 atoms, 180 k-points, 1,440-point k-mesh for the density of states): 48 s on 16 vCPUs (Intel Xeon).", "Together these used 4.4 vCPU-hours."]}}